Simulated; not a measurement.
{"formula": "Hf(BH4)4", "space_group": "P-43m", "property": "refractive index and optical absorption", "method": {"name": "r²SCAN+rVV10 by independent particles, moved to HSE06's gap, without excitons, local fields, phonons or spin–orbit coupling", "program": "dft", "known_error": "In our tests on three crystals of molecules or rare-gas atoms the refractive index was 6 to 9% too high, partly because their relaxed cells are denser than the measured ones."}, "notes": ["The onsets rest on HSE06's gap, which is too narrow in such crystals, and leave out excitons, which lower a real edge and so take back much of that error, or reverse it. In our two tests, that gap lay 0.3 and 0.4 eV above the measured edge of absorption.", "The remaining notes are on the crystal's structure and ground state.", "In a crystal of molecules, the gap in r²SCAN+rVV10 was typically 35 to 45% narrower than by G₀W₀ in our tests."], "values": {"refractive_index_at_long_wavelengths": 1.69, "electronic_permittivity": 2.84, "refractive_index_at_589_nm": 1.71, "abbe_number": 39, "onset_of_direct_absorption_at_1_per_μm_eV": 7.2, "onset_above_band_gap_eV": 0.46, "onset_of_direct_absorption_at_10_per_μm_eV": 7.25, "direct_absorption_at_589_nm_per_μm": 0, "efficiency_of_an_ideal_solar_cell_0.5_μm_thick_by_direct_absorption_percent": 0.0}, "structure": {"cell": {"a": 5.74}, "sites": [["Hf", "1a", 0, 0, 0], ["B", "4e", 0.2293, 0.2293, 0.2293], ["H", "4e", 0.3485, 0.3485, 0.3485], ["H", "12i", 0.2606, 0.2606, 0.0171]], "relaxed_in": "r²SCAN+rVV10", "starting_structure": "a calculated one from the Materials Project"}, "ground_state": {"method": "r²SCAN+rVV10", "program": "dft", "energy_above_hull_meV_per_atom": 0, "magnetic_order": "none"}, "notes_on_the_results": {"notes": ["Every transition is moved up by 0.90 eV, which makes the least direct gap 6.74 eV, as in HSE06. That is also its band gap.", "The transition across r²SCAN+rVV10's least direct gap, at M, is forbidden or nearly so: its Kane energy 2|p|²/m is under 0.01 eV. The first transition at that point whose mean Kane energy is 1 eV or more lies 0.59 eV higher.", "Direct absorption that is under 1 per μm, but can still matter in a thick piece, begins at the least direct gap of 6.74 eV.", "Up to 14 eV, the mean ε₂, smoothed by 0.1 eV, has peaks of 9.8 at 7.6 eV, 2.4 at 9.3 eV, 3.9 at 11.0 eV and 4.4 at 11.5 eV."]}, "run_times": {"this_property": ["HSE06 single point (21 atoms, 32 k-points): 8 s on 16 vCPUs (AMD EPYC).", "r²SCAN+rVV10 single point with independent-particle optics (21 atoms, 5×5×5 k-mesh, 84 bands, k·p interpolation between the k-points): 23 s on 4 vCPUs (AMD EPYC).", "r²SCAN+rVV10 single point with independent-particle optics (21 atoms, 5×5×5 k-mesh, 1 k-point for the optics, 41 empty bands): 13 s on 4 vCPUs (AMD EPYC).", "Together these used 4.5 vCPU-minutes."]}}